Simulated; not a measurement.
{"formula": "Ba2P2Se6", "space_group": "P2_1/c", "property": "point defect", "of": {"defect": "O on Se's site", "site": ["Se", "4e", 0.1455, 0.2022, 0.9633]}, "method": {"name": "HSE06 supercell at one k-point, with the atoms held where r²SCAN+rVV10 left them after a search in PBEsol, and corrected for its size", "program": "VASP 6.6.1, with our DFT code for the band gap and the permittivities, and pydefect 0.10.1 for the correction", "known_error": "This sort of defect wasn't checked systematically, but donors' levels deeper than 0.1 eV were 0.3 eV from measured ones on average, and anion vacancies' 0.5 eV; it binds localised holes less deeply than our study in r²SCAN, by up to 2 eV in the widest gaps."}, "notes": ["Charges from +2 to −2 were calculated, in a supercell of 60 atoms whose images lie 10.6 Å apart. There, at one mean-value k-point, away from Γ, VASP relaxed 19 defect structures with PBEsol, and then, with r²SCAN+rVV10, the best at each charge that the defect held. A relaxation stops, often at its first step in the second functional, once it is predicted to gain under 4 meV more in the first or 8 meV in the second, and that gain is counted. One that runs out of steps may have up to 50 meV left. The size correction (after Kumagai and Oba) uses a static permittivity of 8.8 to 10.3 by axis. Of three sites it is on the one that is lowest at a charge of 0, by 0.09 and 0.21 eV in PBEsol. Its other charges were started only there, and on another site its levels may differ.", "An electron that might trap itself beside it wasn't sought. Only the nearest neighbours are listed, so longer bonds may be left out.", "The remaining notes are on the crystal's structure and ground state.", "The gap in r²SCAN+rVV10 is typically 20 to 30% too narrow, by our tests."], "caution": "Some of these results are doubtful; see the notes after them.", "values": {"host_band_gap_eV": 3.13, "stable_charges": null, "transition_levels": [{"charges": "0/-2", "above_valence_band_eV": null, "below_conduction_band_eV": null}]}, "structure": {"cell": {"a": 7.045, "b": 7.857, "c": 12.437, "beta": 123.68}, "sites": [["Ba", "4e", 0.2099, 0.0921, 0.2499], ["P", "4e", 0.1049, 0.6117, 0.0598], ["Se", "4e", 0.1455, 0.2022, 0.9633], ["Se", "4e", 0.2839, 0.7063, 0.9734], ["Se", "4e", 0.3257, 0.5175, 0.2571]], "relaxed_in": "r²SCAN+rVV10", "starting_structure": "a measured one from the Crystallography Open Database"}, "ground_state": {"method": "r²SCAN+rVV10", "program": "our DFT code", "energy_above_hull_meV_per_atom": 0, "magnetic_order": "none"}, "notes_on_the_results": {"notes": ["VASP then ran HSE06 on three of the defect's structures and on the perfect cell, with the atoms held. Those are the states that were stable in r²SCAN or might become so, and the hybrid hasn't tested any other charge. The valence-band top is the perfect cell's highest level, moved by r²SCAN's step from its k-point to the true top, and the gap of 3.1 eV is HSE06's by our DFT code.", "The study in r²SCAN has these doubts. At a charge of −2, but for the move of the conduction-band bottom to HSE06's, electrons are bound hardly more deeply than in the perfect crystal, if at all, and may lie on the host. So that charge isn't counted. Whether a charge more negative than 0 is stable isn't known, since that turns on an energy that this method can't give. The hybrid ran only on its structures, so a level beside a charge of −2 isn't settled here either.", "As the Fermi level rises through the gap, the defect's charge seems to go from 0 to −2. (0/−2) isn't settled: at a charge of −1, its hole might trap itself in so polar a crystal, and no distortion that would trap it was calculated. Whatever that state's energy, the charges 0 and −2 cross 2.88 eV above the valence-band top and 0.25 eV below the conduction-band bottom. The charge of 0 may not be stable at all, since the state at a charge of −1 may lie lower. No positive state was found to be stable in the gap (though the crossing (+1/0) lies only 0.05 eV inside the valence band).", "Counting from the valence-band top, the study from r²SCAN+rVV10's energies, in the same gap, has (+1/0) at 0.16 eV; (0/−2) unsettled at 2.80 eV. That study's energy at a charge of +1 isn't plain r²SCAN's, whose self-interaction tends to spread a carrier. The trapped hole's energy is taken from its orbital, as calculated in the same structure without that carrier. Not all of that study's levels are settled.", "At a charge of 0, it has 1 P at 1.54 Å, where Se had 1 P at 2.18 Å, and lies 0.8 Å off the site. At a charge of −2, it has 1 P at 1.54 Å, where Se had 1 P at 2.18 Å, and lies 0.8 Å off the site.", "HSE06 often makes so wide a gap too narrow, by a few tenths of an eV or, in the widest, by over 2 eV, so levels may lie further from one edge or both than is given, and one just inside the true gap may be missed.", "The remaining notes are on the crystal's structure and ground state.", "Learned potentials relaxed some other structures of this formula and put them higher, and DFT didn't calculate them, so one may still be lower."]}, "run_times": {"this_property": ["Our DFT code, r²SCAN single point, 2 runs (20 atoms): 11 s (24 k-points) and 58 s (72 k-points) on 4 vCPUs (Intel Xeon).", "Our DFT code, r²SCAN single point with band energies, 2 runs (20 atoms, 24 k-points): 19 s (bands at 65 k-points) and 27 s (bands at 55 k-points) on 16 vCPUs (AMD EPYC).", "Our DFT code, r²SCAN single point with band energies, 2 runs (20 atoms): 26 s (24 k-points, bands at 15 k-points) and 27 s (36 k-points, bands at 4 k-points) on 4 vCPUs.", "Our DFT code, HSE06 single point with band energies (20 atoms, 24 k-points, bands at 3 k-points): 3.5 min on 32 vCPUs (AMD EPYC).", "Our DFT code, r²SCAN DFPT Γ-point phonons, permittivity and Born charges with their ground state (20 atoms, 36 k-points, further k-points of its own for the field's response): 2.4 min on 16 vCPUs (AMD EPYC).", "pydefect, finite-size charge corrections, 30 runs: 2 to 6 s each on 4 vCPUs, summing to 96 s.", "Its runs, timed or not, include those on the perfect crystal, and the semilocal search for the defect's structures."]}}